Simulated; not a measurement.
{"formula": "Ni5Cu5Zn2", "space_group": "C2/m", "property": "optical response and colour of a metal", "method": {"name": "r²SCAN", "program": "dft", "known_error": "In our tests on 21 metals, its reflectance near 633 nm missed the measured one by 4 percentage points in the median, but by 19 to 28 in copper, TiN and AuAl₂, and in an earlier test by 38 in VN."}, "notes": ["The spectrum is that of independent particles, without local fields or spin–orbit coupling. The free electrons' damping isn't calculated, but taken as 0.1 eV. The transitions between bands are smeared by 0.1 eV, and their lifetimes, which would smooth peaks and dips, are left out.", "A reflectance is a flat surface's at normal incidence, and the colour is that of its mirror reflection in daylight. They and ε are means over polarisations. The film is free-standing and has that mean ε, and the sunlight is AM1.5G. The sphere is far smaller than the wavelength, and a value for a range is a mean over photon energy.", "r²SCAN puts the filled d bands of Cu too high, so any transitions from them begin too low, in a true metal by some tenths of an eV.", "The lowest plasmon is taken as the first energy at which ε₁ rises through zero with an ε₂ under 2, or under 5 if that zero is sharp. The strongest peak of energy loss can lie far higher. Over 8 eV ε₁ often grazes zero, so the plasmon can be many eV wide, and another zero could have counted. Its energy hasn't been tested against measurement."], "values": {"unscreened_plasma_energy_of_free_electrons_eV": 4.7, "least_unscreened_plasma_energy_over_polarisations_eV": 3.75, "polarisation_of_plasmon_and_onset": "in the direction in which the crystal conducts best", "lowest_plasmon_eV": 10.82, "interband_onset_eV": null, "reflectance_percent": {"450 nm": 56, "550 nm": 58, "633 nm": 62, "650 nm": 63}, "permittivity_at_633_nm": {"ε1": -7.9, "ε2": 18}, "interband_ε2": {"0.5 eV": 75, "0.75 eV": 52, "1 eV": 40, "1.25 eV": 32, "1.5 eV": 25, "2 eV": 18, "3 eV": 11, "5 eV": 8.7}, "plasmonic_quality_−ε1/ε2_at_633_nm": 0.44, "colour_CIELAB": {"L*": 81, "a*": 2, "b*": 2, "C*": 3}, "sunlight_absorbed_by_an_opaque_piece_percent": 34, "daylight_through_a_10_nm_film_percent": 25, "width_of_hyperbolic_range_eV": 0.0, "absorption_of_a_small_sphere_in_water_um2_per_um3": {"400 to 700 nm": 18, "700 to 1350 nm": 4.4}, "mean_interband_ε2_from_800_to_2500_nm": 42}, "structure": {"cell": {"a": 10.663, "b": 3.551, "c": 7.958, "beta": 116.86}, "sites": [["Ni", "2a", 0, 0, 0], ["Ni", "4i", 0.0834, 0, 0.7472], ["Ni", "4i", 0.1669, 0, 0.4998], ["Cu", "2d", 0, 0.5, 0.5], ["Cu", "4i", 0.2514, 0, 0.2555], ["Cu", "4i", 0.4148, 0, 0.7432], ["Zn", "4i", 0.3391, 0, 0.0027]], "relaxed_in": "r²SCAN", "starting_structure": "a calculated one from the Alexandria database"}, "ground_state": {"method": "r²SCAN", "program": "dft", "energy_above_hull_meV_per_atom": 55, "magnetic_order": "none"}, "notes_on_the_results": {"notes": ["The free electrons' plasma energy is 4.70 eV (5.2 at 40° from a, 5.0 along b and 3.8 at 13° from c). The plasmon is given for light polarised in the direction in which the crystal conducts best. That polarisation's ε₁ first rises through zero at 4.53 eV, but with an ε₂ of 6.1 that is too damped to count as a plasmon. The lowest zero that is sharp, or has little loss, is the plasmon at 10.82 eV.", "Up to 8 eV, the mean ε₂ of the transitions between bands has a local peak of 9.0 at 5.1 eV. For light polarised in the direction in which the crystal conducts best, the ε₂ of the transitions between bands is already over 1 at 0.3 eV, the lowest energy that is looked at, so no onset is given. A clear window, in which it stays under 1 just above the plasmon, is looked for only where the plasmon lies under 5 eV.", "Between 0.5 and 5 eV, a small sphere of it in water absorbs with its most prominent peak at 4.28 eV, where its cross-section for each volume is 66 μm² per μm³ and ε is −1.7 + 6.1i for the polarisation that absorbs most. The sphere's plasmon needs ε₁ near −3.5 and a small ε₂.", "From 4.50 eV to 4.70 eV, ε₁ is negative for one polarisation and positive for another, and that is the widest of several such stretches. But to count as hyperbolic it has to be larger in size than ε₂ in both, and no such range is 0.05 eV wide. Within that stretch it comes nearest at 4.58 eV, where ε is −0.49 + 5.9i at 7° from c and 0.54 + 5.9i along b."]}, "run_times": {"this_property": ["r²SCAN single point with independent-particle optics (12 atoms, 480 k-points, 240-point k-mesh for the optics, 176 bands, k·p interpolation between the k-points): 76 s on 16 vCPUs (AMD EPYC)."]}}